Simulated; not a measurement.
{"formula": "Dy2O3", "space_group": "Ia-3", "property": "point defect", "of": {"defect": "Sn on Dy's site", "site": ["Dy", "8a", 0, 0, 0]}, "method": {"name": "DD-RSH-CAM supercell at one k-point, with the atoms relaxed from where r²SCAN left them after a search in PBEsol, and corrected for its size, with r²SCAN's changes of energy in a larger supercell of 160 atoms", "program": "VASP 6.6.1, with our DFT code for the band gap and the permittivities, and pydefect 0.10.1 for the correction", "known_error": "Seventeen donors' levels were 0.19 eV from measured ones on average, but the six deeper than 0.1 eV were 0.4 off and the worst 1.7; those tests had no larger supercell and no relaxation in the hybrid. This method failed a later check on impurities of many sorts, though it would have passed without the cases in Ge. It missed 6 of 24 measured levels, and we allowed at most a fifth. With each missed one put at a band edge, it was off by 19% of the gap on average, and a guess of mid-gap by 28%. That leaves out 82 more, which it hadn't settled or hadn't been run for. Of the 17 in hosts other than Ge it missed 3, and was off by 14%, against that guess's 25%."}, "notes": ["Only the nearest neighbours are listed, so longer bonds may be left out. An element's sites are numbered in the order in which the structure lists them.", "In our tests on nine oxides of Zn, Cd or main-group metals, DD-RSH-CAM's gap was always wider than the measured one, by 0.7 eV on average. So this gap may be too wide, and levels may lie nearer one edge or both than is given.", "The remaining notes are on the crystal's structure and ground state.", "Dy is calculated as trivalent, with its 4f electrons held in the core, so their moment and levels are left out. Its PAW file is pslibrary's, regenerated with an added f projector that was set by agreement with VASP.", "The gap in r²SCAN is usually too narrow, but the 4f levels that are left out, above all Pr's and Tb's, can really lie inside a wide gap, and make the real one narrower still."], "caution": "The crystal's structure or ground state is in some doubt; see the notes after the results.", "values": {"host_band_gap_eV": 6.91, "stable_charges": [1, -1], "transition_levels": [{"charges": "+1/-1", "above_valence_band_eV": 4.98, "below_conduction_band_eV": 1.93}]}, "structure": {"cell": {"a": 10.598}, "sites": [["Dy", "8a", 0, 0, 0], ["Dy", "24d", 0.2825, 0, 0.25], ["O", "48e", 0.0986, 0.141, 0.6295]], "relaxed_in": "r²SCAN", "starting_structure": "a calculated one from the Materials Project"}, "ground_state": {"method": "r²SCAN", "program": "our DFT code", "energy_above_hull_meV_per_atom": 0, "magnetic_order_without_4f_moments": "none"}, "notes_on_the_results": {"notes": ["Charges from +1 to −1 were calculated, in a supercell of 80 atoms whose images lie 10.6 Å apart. There, at one mean-value k-point, away from Γ, VASP relaxed 24 defect structures with PBEsol, and then, with r²SCAN, the best at each charge that the defect held. A relaxation stops, often at its first step in the second functional, once it is predicted to gain under 4 meV more in the first or 8 meV in the second, and that gain is counted. One that runs out of steps may have up to 50 meV left. The size correction (after Kumagai and Oba) uses a static permittivity of 12.8. Each of two sites of Dy had its own search through the charges. The numbers here are for the site Dy1, on which the defect costs least in r²SCAN, to within 0.05 eV, at a charge of −1.", "VASP then relaxed the perfect cell and three of the defect's structures in DD-RSH-CAM, on the same lattice. The perfect cell's atoms moved by up to 0.02 Å, which gained 0.08 eV, and the defect's structures were given the same moves beforehand. The valence-band top is the perfect cell's highest level, moved by r²SCAN's step from its k-point to the true top. The gap of 6.91 eV is DD-RSH-CAM's by our DFT code on r²SCAN's structure, plus the 0.02 eV by which relaxing widened it at the cell's k-point. The 4f electrons of Dy are held in the core, so any band edge, level or trapping that they would bring is left out. DD-RSH-CAM's share of exact exchange falls from 100% at short range to 26% at long range, which is the inverse of the crystal's electronic permittivity, and is half way between at 0.4 Å.", "With r²SCAN, VASP also relaxed the states that are stable or nearly so in a larger supercell, of 160 atoms whose images lie 15.0 Å apart, and corrected them likewise. That changed their energies by 0.00 eV at +1, 0.00 eV at 0 and −0.01 eV at −1. DD-RSH-CAM wasn't run in that cell, and its energies at those charges are given the same changes.", "As the Fermi level rises through the gap, the defect's charge goes from +1 to −1. (+1/−1) lies 4.98 eV above the valence-band top and 1.93 eV below the conduction-band bottom. It takes more than one electron at once (negative U), and there the charge 0 lies 0.55 eV higher.", "Counting from the valence-band top, the study from r²SCAN's energies, in HSE06's gap of 5.5 eV, has (+1/−1) at 3.94 eV. That puts (+1/−1) 1.54 eV below HSE06's conduction-band bottom.", "At a charge of +1, it has 6 O at 2.11 Å, where Dy had 6 O at 2.28 Å. At a charge of −1, it has 6 O at 2.44 to 2.49 Å, where Dy had 6 O at 2.28 Å.", "The defect's own relaxation in DD-RSH-CAM gained 0.02 eV at +1, 0.00 eV at 0 and 0.02 eV at −1.", "The levels on the other site are only for information, and are from r²SCAN's energies in the first supercell, counted from HSE06's valence-band top. On Dy2 it costs 0.15 eV more in mid-gap, and has (+1/−1) at 3.98 eV.", "The functionals r²SCAN, HSE06 and DD-RSH-CAM agree that this defect can turn positive (a donor level) or negative (an acceptor level), and that it is stable at a charge of +1 and −1. A level counts here however deep it is, and needn't dope the crystal. The one level that can be compared is (+1/−1): r²SCAN, HSE06 and DD-RSH-CAM put it 72%, 72% and 72% of the way up their gaps, and differ by under 1% of the gap. These results aren't independent: each hybrid starts from r²SCAN's structures and spins and tries no other charge, and r²SCAN takes HSE06's band edges.", "The remaining notes are on the crystal's structure and ground state.", "Only estimates put some other structures of this formula higher, so one may still be lower. They rest partly on a stored DFT result in VASP's r²SCAN+rVV10, shifted by a fit to the scale of our DFT code's r²SCAN, and partly on a structure that a learned potential relaxed, and DFT didn't."]}, "run_times": {"this_property": ["Our DFT code, r²SCAN DFPT permittivity and Born charges with their ground state (40 atoms, 3×3×3 k-mesh): 87 s on 16 vCPUs (AMD EPYC).", "Our DFT code, RPA@r²SCAN dielectric matrix at one q-point with its ground state (40 atoms, 1 k-point, 2,483 empty bands, 100 eV screening cutoff): 50 s on 16 vCPUs (AMD EPYC).", "Our DFT code, DD-RSH-CAM single point (40 atoms, 2×2×2 k-mesh): 90 s on 16 vCPUs (AMD EPYC).", "Our DFT code, DD-RSH-CAM's screened stand-in single point with band energies (40 atoms, 2×2×2 k-mesh, bands at 2 k-points): 3.1 min on 16 vCPUs (AMD EPYC).", "Our DFT code, r²SCAN single point (40 atoms, 3×3×3 k-mesh): 10 s on 4 vCPUs (AMD EPYC).", "Our DFT code, HSE06 single point with band energies (40 atoms, 2×2×2 k-mesh, bands at 2 k-points): 2.6 min on 16 vCPUs (AMD EPYC).", "Our DFT code, r²SCAN single point with band energies (40 atoms, 32 k-points, bands at 4 k-points): 18 s on 4 vCPUs (AMD EPYC).", "Our DFT code, r²SCAN DFPT Γ-point phonons, permittivity and Born charges with their ground state (40 atoms, 3×3×3 k-mesh): 9.3 min on 16 vCPUs (AMD EPYC).", "pydefect, finite-size charge corrections, 26 runs: 2 to 3 s each on 4 vCPUs (AMD EPYC), summing to 66 s.", "Its runs, timed or not, include those on the perfect crystal, and the semilocal search for the defect's structures."]}}